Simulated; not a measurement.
{"formula": "YPd7Zn5", "space_group": "Imm2", "property": "Bader charges", "method": {"name": "r²SCAN, with Bader's analysis of the density", "program": "our DFT code", "known_error": "In our tests on over 100 crystals, our DFT code's and VASP's mean charges of an element differed by 0.01 e in the median, and by about 0.3 e at most, in perchlorates, where our DFT code's match a calculation with all the electrons."}, "notes": ["Sites are numbered by element in the order of the structure's list, and are given only where an element's atoms differ by 0.05 e or more.", "A Bader charge is not an oxidation state: in a salt it's usually smaller, and in an alloy it also counts how the atoms share the space.", "Our own script averages the atoms' charges, and gives any maximum of the density on a bond between two like atoms of a non-metal or metalloid to those atoms.", "Electrons between the atoms, as in an electride, count as an atom's unless the density has a maximum there."], "structure": {"cell": {"a": 5.199, "b": 8.774, "c": 8.73}, "sites": [["Y", "2a", 0, 0, 0], ["Pd", "2a", 0, 0, 0.3384], ["Pd", "2a", 0, 0, 0.6529], ["Pd", "2b", 0, 0.5, 0.7168], ["Pd", "4d", 0, 0.2934, 0.4844], ["Pd", "4d", 0, 0.3422, 0.9958], ["Zn", "2b", 0, 0.5, 0.2625], ["Zn", "8e", 0.2472, 0.2516, 0.7403]], "relaxed_in": "r²SCAN", "starting_structure": "a calculated one from the Alexandria database"}, "values": {"mean_charges_e": {"Y": 1.84, "Pd": -0.48, "Zn": 0.3}, "charges_of_unlike_sites_e": {"Pd1": -0.37, "Pd2": -0.49, "Pd3": -0.5, "Pd4": -0.57, "Pd5": -0.43, "Zn1": 0.24, "Zn2": 0.32}, "mean_basin_volumes_Å3": {"Y": 14.8, "Pd": 17.8, "Zn": 11.9}}, "ground_state": {"method": "r²SCAN", "program": "our DFT code", "energy_above_hull_meV_per_atom": 86, "magnetic_order": "none"}, "run_times": {"this_property": ["Our DFT code, r²SCAN single point with Bader charges (13 atoms, 500 k-points): 30 s on 16 vCPUs (Intel Xeon)."]}}